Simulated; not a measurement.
{"formula": "Y6GaBi2", "space_group": "P-62m", "property": "a calculation that gave no result", "of": {"calculation": "magnetocrystalline anisotropy", "settings": {"functional": "r2SCAN", "self-consistent": false}}, "method": {"name": "magnetocrystalline anisotropy, for the crystal as relaxed in r²SCAN+rVV10", "program": "dft"}, "notes": ["The remaining notes are on the crystal's structure and ground state.", "r²SCAN+rVV10 can give a metal moments that are too large, or that the real one lacks, and can choose the wrong order."], "structure": {"cell": {"a": 8.23, "c": 4.382}, "sites": [["Y", "3f", 0.4039, 0, 0], ["Y", "3g", 0.7596, 0, 0.5], ["Ga", "1a", 0, 0, 0], ["Bi", "2d", "1/3", "2/3", 0.5]], "relaxed_in": "r²SCAN+rVV10", "starting_structure": "a calculated one, made by putting other elements into a structure from the Materials Project or the Crystallography Open Database and relaxing it with the learned potential PET-OMat"}, "ground_state": {"method": "r²SCAN+rVV10", "program": "dft", "energy_above_hull_meV_per_atom": 0, "magnetic_order": "ferromagnetic"}, "notes_on_the_results": {"notes": ["The anisotropy is not settled, since the spins' response to spin–orbit coupling could not be solved."]}, "run_times": {"this_calculation": ["r²SCAN single point with force-theorem magnetic anisotropy, stopped by an error (9 atoms, 225 k-points, spin-polarised): 65 s on 16 vCPUs (AMD EPYC)."]}}